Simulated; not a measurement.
{"formula": "Nb4W3", "space_group": "Cm", "property": "electric field gradients and quadrupole couplings", "method": {"name": "r²SCAN", "program": "dft", "known_error": "In our tests on 74 crystals, 83 quadrupole couplings of various elements lay typically 10% from the measured ones, and within 25% four times in five, though small ones can be far off."}, "notes": ["The gradients are for atoms at rest. Vzz is the tensor's principal value of largest size. A coupling is the size of eQVzz/h, for the isotope's tabulated quadrupole moment Q (Stone, IAEA, INDC(NDS)-0833, 2021). A site's number counts its element's sites in the structure's order.", "Spin–orbit coupling is left out, which can move the gradients at and beside W. In our tests it moved some heavy elements' by next to nothing, and Bi's in Bi₂Se₃ by over half.", "We haven't compared a gradient at W1, W2 and W3 with measurement, so the known error doesn't cover it."], "caution": "Some of these results are doubtful; see the notes after them.", "structure": {"cell": {"a": 10.279, "b": 3.221, "c": 7.247, "beta": 98.08}, "sites": [["Nb", "2a", 0, 0, 0], ["Nb", "2a", 0.1406, 0, 0.4319], ["Nb", "2a", 0.2832, 0, 0.8513], ["Nb", "2a", 0.7174, 0, 0.1462], ["W", "2a", 0.4261, 0, 0.2905], ["W", "2a", 0.5679, 0, 0.7114], ["W", "2a", 0.8611, 0, 0.5706]], "relaxed_in": "r²SCAN", "starting_structure": "a calculated one from the Alexandria database"}, "values": {"sites": {"Nb1": {"Vzz_1e21_V_per_m2": -4.92, "asymmetry": 0.85, "Vzz_axis": "at 36° to its shortest bond (to W)", "isotope": "93Nb", "quadrupole_coupling_size_MHz": 38.1, "highest_NQR_line_MHz": 5.97}, "Nb2": {"Vzz_1e21_V_per_m2": -2.16, "asymmetry": 0.48, "Vzz_axis": "at 85° to its shortest bond (to W)", "isotope": "93Nb", "quadrupole_coupling_size_MHz": 16.7, "highest_NQR_line_MHz": 2.74}, "Nb3": {"Vzz_1e21_V_per_m2": -0.6, "asymmetry": 0.15, "Vzz_axis": "at 46° to its shortest bond (to W)", "isotope": "93Nb", "quadrupole_coupling_size_MHz": 4.63, "highest_NQR_line_MHz": 0.771}, "Nb4": {"Vzz_1e21_V_per_m2": -2.27, "asymmetry": 0.89, "Vzz_axis": "at 36° to its shortest bond (to W)", "isotope": "93Nb", "quadrupole_coupling_size_MHz": 17.6, "highest_NQR_line_MHz": 2.73}, "W1": {"Vzz_1e21_V_per_m2": 5.34, "asymmetry": 0.39}, "W2": {"Vzz_1e21_V_per_m2": 5.99, "asymmetry": 0.58}, "W3": {"Vzz_1e21_V_per_m2": -3.09, "asymmetry": 0.34}}}, "ground_state": {"method": "r²SCAN", "program": "dft", "energy_above_hull_meV_per_atom": 15, "magnetic_order": "none"}, "notes_on_the_results": {"notes": ["At Nb3, a coarser mesh of k-points changes the gradient by 11%.", "By Löwdin's projections, Nb1's d orbitals hold 4.36 electrons, and dxy + dx²−y² − (dxz + dyz)/2 − dz² is 0.00, with z along the axis of Vzz; Nb2's d orbitals hold 4.35 electrons, and dxy + dx²−y² − (dxz + dyz)/2 − dz² is +0.03, with z along the axis of Vzz; Nb4's d orbitals hold 4.40 electrons, and dxy + dx²−y² − (dxz + dyz)/2 − dz² is +0.01, with z along the axis of Vzz. These counts move charge from anions to cations, so they compare only between sites with like neighbours, and to about 0.03 electron. A positive imbalance makes Vzz more positive, but uneven p orbitals, which aren't counted, often outweigh it.", "At W1, W2 and W3, a coarser mesh of k-points may change the gradient by up to a quarter, or by 0.04 × 10²¹ V/m² where it is small.", "Where the asymmetry is near 1, Vzz's sign and axis say little.", "The remaining notes are on the crystal's structure and ground state.", "Another structure of this formula, one from OQMD in space group R-3m, lies 9 meV per atom below the crystal."]}, "run_times": {"this_property": ["r²SCAN single point with electric field gradients, 2 runs (7 atoms): 22 s (1,620 k-points) and 29 s (3,750 k-points) on 16 vCPUs (AMD EPYC).", "r²SCAN single point (7 atoms, 800 k-points): 19 s on 16 vCPUs (AMD EPYC).", "Together these used 19 vCPU-minutes."]}}